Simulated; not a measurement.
{"material": "Nb(110) on LiF(110) (rock salt structure)", "family": "metal films on oxides and halides", "design": {"metal": "Nb(110)", "substrate": "LiF(110)"}, "interface": "Nb(110) on LiF(110) (rock salt structure)", "metal_structure": "bcc", "model": "A clean film on a clean face, at 0 K. It is strained to a common cell with at least six of its atoms to a layer, and never to a smaller one or a multiple of that, even where the two lattices match, so it usually meets the face at many different sites. The work of adhesion is the work to part them, or twice the metal's surface energy if that is less. The contact angle follows from it by the Young–Dupré equation.", "method": "r²SCAN+rVV10 with PAW at 450 eV, in the DFT code. The learned potential PET-MAD searched for the face's reconstruction and the film's placing, and DFT relaxed the lowest that it found, with the ceramic's lower half held and the film's outer layers rigid. There is no dipole correction. Each material's crystal and surface energy, and an insulator's band edges, were calculated once beforehand, and aren't among this design's timed runs.", "check_against_measurements": {"summary": "The work of adhesion was compared with published wetting, mostly read at second hand (Harding 1970, Ogino 1973, Li 1992, Gladkikh 2015, and others). Nearly all is of liquid drops, whose works were divided by 0.78, the median ratio of the liquids' measured tensions to the calculated surface energies. On 46 pairs, changes were 0.73 J/m² off, against 0.84 for predicting none, but changes of substrate alone were no better than predicting none, and Fe, Co and Ni on silica came out about 1 J/m² too low. So the least change is supported only for a change of metal. A single contact angle, fitted to all pairs, does better, at 0.60. Pairs that reacted in the laboratory were left out, though some are allowed here, such as Ti on MgO. The angle was not scored, and the height and the barrier are unchecked. Three pairs that were found later, on Y₂O₃ and BaTiO₃, were missed by 0.4 to 0.6 J/m², and leave those figures nearly as they are. Only 16 of the listed crystals were compared, so the rest are unchecked, as are films of Sb, Bi and compounds.", "properties": {"work of adhesion": {"bar": "missed, with an error in a change of 0.73 J/m² where at most 0.45 was allowed, and 73% of signs right where 80% were needed", "least_change_taken_as_resolved": "0.8 J/m²"}}, "failed": {"a work of adhesion's change between two substrates": "an error in a change of 0.68 J/m², against a bar of 0.45 and 0.60 for predicting no change"}}, "work_of_adhesion_J_per_m2": 0.66, "work_to_part_J_per_m2": 0.66, "work_to_part_before_sides_relax_J_per_m2": 0.98, "work_to_part_by_PET_MAD_J_per_m2": 0.66, "contact_angle_degrees": 137, "metal_surface_energy_J_per_m2": 2.48, "ceramic_surface_energy_mean_of_both_faces_J_per_m2": 1.05, "first_layer_above_highest_ceramic_atom_angstrom": 2.44, "first_layer_to_nearest_ceramic_atom": {"Nb–F": {"least_angstrom": 2.28, "mean_angstrom": 2.85}, "Nb–Li": {"least_angstrom": 2.86, "mean_angstrom": 3.01}}, "area_angstrom2": 67.0, "film_principal_strains": [-0.0156, -0.0156], "angle_as_laid_between_film_shortest_in_plane_bond_and_face_shortest_repeat_degrees": 38.9, "k_mesh": [3, 3, 1], "electron_barrier_with_HSE06_edges_eV": 4.8, "ceramic_HSE06_gap_on_its_mesh_eV": 11.8, "barrier_range_over_the_middle_atoms_eV": 0.27, "barrier_definition": "The bulk's HSE06 conduction edge, lined up on the electrostatic potential at the slab's middle atoms, less the slab's r²SCAN+rVV10 Fermi level. The range is the span of those atoms' line-ups. That span is between single sites of a thin, relaxed slab, and isn't the mean's error. In 101 test designs the innermost atoms alone moved the mean by at most about 0.25 eV.", "bulk_HSE06_and_r2SCAN_edges_seconds_on_16_CPUs": 9, "structure_relaxed_by_PET_MAD": {"cell_angstrom": [[-8.428, 0.0, 0.0], [-2.81, -7.946, 0.0], [0.0, 0.0, 27.694]], "elements": ["F", "F", "F", "F", "F", "F", "Li", "Li", "Li", "Li", "Li", "Li", "F", "F", "F", "F", "F", "F", "Li", "Li", "Li", "Li", "Li", "Li", "F", "F", "F", "F", "F", "F", "Li", "Li", "Li", "Li", "Li", "Li", "F", "F", "F", "F", "F", "F", "Li", "Li", "Li", "Li", "Li", "Li", "F", "F", "F", "F", "F", "F", "Li", "Li", "Li", "Li", "Li", "Li", "F", "F", "F", "F", "F", "F", "Li", "Li", "Li", "Li", "Li", "Li", "Nb", "Nb", "Nb", "Nb", "Nb", "Nb", "Nb", "Nb", "Nb", "Nb", "Nb", "Nb", "Nb", "Nb", "Nb", "Nb", "Nb", "Nb", "Nb", "Nb", "Nb", "Nb", "Nb", "Nb", "Nb", "Nb", "Nb", "Nb", "Nb", "Nb", "Nb", "Nb", "Nb", "Nb", "Nb", "Nb"], "positions_angstrom": [[-8.432, -1.986, 5.5], [-5.622, -1.986, 5.5], [-8.432, -5.959, 5.5], [-2.813, -1.986, 5.5], [-5.622, -5.959, 5.5], [-2.813, -5.959, 5.5], [-8.429, -3.98, 5.62], [-5.62, -3.98, 5.62], [-5.62, -0.006, 5.62], [-2.81, -3.98, 5.62], [-2.81, -0.006, 5.62], [-8.429, -0.006, 5.62], [-7.026, -3.972, 6.854], [-4.217, -3.972, 6.854], [-7.026, -7.945, 6.854], [-1.407, -3.972, 6.854], [-4.217, -7.945, 6.854], [-9.836, -7.945, 6.854], [-7.028, -1.989, 6.802], [-4.218, -1.989, 6.802], [-7.028, -5.962, 6.802], [-1.409, -1.989, 6.802], [-4.218, -5.962, 6.802], [-9.837, -5.962, 6.802], [-8.428, -1.987, 8.314], [-5.619, -1.987, 8.314], [-8.428, -5.96, 8.314], [-2.81, -1.987, 8.314], [-5.619, -5.96, 8.314], [-2.81, -5.96, 8.314], [-8.428, -3.973, 8.314], [-5.619, -3.973, 8.314], [-5.619, 0.0, 8.314], [-2.81, -3.973, 8.314], [-2.81, 0.0, 8.314], [0.0, 0.0, 8.314], [-7.0, -3.968, 9.775], [-4.21, -3.965, 9.77], [-4.224, 0.012, 9.764], [-1.411, -3.976, 9.713], [-1.408, -0.008, 9.76], [-7.038, -0.006, 9.77], [-7.021, -1.983, 9.663], [-4.2, -1.98, 9.649], [-7.023, -5.954, 9.613], [-1.418, -1.99, 9.626], [-4.213, -5.958, 9.663], [-9.837, -5.968, 9.622], [-8.395, -2.022, 11.196], [-5.608, -1.928, 11.252], [-8.461, -5.952, 11.098], [-2.821, -1.965, 11.111], [-5.58, -5.953, 11.17], [-2.886, -5.998, 11.202], [-8.45, -3.98, 11.067], [-5.541, -3.929, 11.153], [-5.655, 0.035, 11.139], [-2.784, -3.986, 11.146], [-2.821, -0.0, 11.11], [-0.045, -0.064, 11.145], [-6.777, -4.03, 12.629], [-3.946, -3.763, 12.671], [-7.154, -7.688, 12.632], [-1.313, -4.057, 12.435], [-4.454, -8.143, 12.641], [-10.041, -7.915, 12.626], [-7.009, -2.022, 12.552], [-4.168, -1.826, 12.469], [-7.054, -5.852, 12.302], [-1.412, -2.167, 12.393], [-4.261, -6.131, 12.496], [-9.88, -5.943, 12.383], [-14.505, -11.434, 14.768], [-13.454, -8.706, 14.849], [-12.605, -6.053, 15.334], [-11.396, -10.421, 15.276], [-10.302, -7.855, 14.831], [-9.411, -5.261, 15.174], [-16.598, -9.698, 15.316], [-15.639, -7.109, 14.854], [-17.698, -12.257, 14.82], [-16.021, -11.849, 17.419], [-15.045, -9.194, 17.418], [-14.168, -6.559, 17.417], [-12.919, -10.95, 17.426], [-11.95, -8.296, 17.431], [-11.001, -5.658, 17.439], [-9.781, -10.075, 17.457], [-8.82, -7.434, 17.422], [-7.892, -4.799, 17.412], [-14.456, -11.4, 19.864], [-13.519, -8.751, 19.864], [-12.583, -6.102, 19.864], [-11.334, -10.517, 19.864], [-10.398, -7.868, 19.864], [-9.461, -5.219, 19.864], [-16.641, -9.634, 19.864], [-15.704, -6.985, 19.864], [-17.577, -12.283, 19.864], [-16.016, -11.841, 22.194], [-15.08, -9.193, 22.194], [-14.144, -6.544, 22.194], [-12.895, -10.958, 22.194], [-11.958, -8.31, 22.194], [-11.022, -5.661, 22.194], [-9.773, -10.076, 22.194], [-8.837, -7.427, 22.194], [-7.9, -4.778, 22.194]]}, "structure_relaxed_by_DFT": {"cell_angstrom": [[-8.428, 0.0, 0.0], [-2.81, -7.946, 0.0], [0.0, 0.0, 27.694]], "elements": ["F", "F", "F", "F", "F", "F", "Li", "Li", "Li", "Li", "Li", "Li", "F", "F", "F", "F", "F", "F", "Li", "Li", "Li", "Li", "Li", "Li", "F", "F", "F", "F", "F", "F", "Li", "Li", "Li", "Li", "Li", "Li", "F", "F", "F", "F", "F", "F", "Li", "Li", "Li", "Li", "Li", "Li", "F", "F", "F", "F", "F", "F", "Li", "Li", "Li", "Li", "Li", "Li", "F", "F", "F", "F", "F", "F", "Li", "Li", "Li", "Li", "Li", "Li", "Nb", "Nb", "Nb", "Nb", "Nb", "Nb", "Nb", "Nb", "Nb", "Nb", "Nb", "Nb", "Nb", "Nb", "Nb", "Nb", "Nb", "Nb", "Nb", "Nb", "Nb", "Nb", "Nb", "Nb", "Nb", "Nb", "Nb", "Nb", "Nb", "Nb", "Nb", "Nb", "Nb", "Nb", "Nb", "Nb"], "positions_angstrom": [[-8.432, -1.986, 5.5], [-5.622, -1.986, 5.5], [-8.432, -5.959, 5.5], [-2.813, -1.986, 5.5], [-5.622, -5.959, 5.5], [-2.813, -5.959, 5.5], [-8.429, -3.98, 5.62], [-5.62, -3.98, 5.62], [-5.62, -0.006, 5.62], [-2.81, -3.98, 5.62], [-2.81, -0.006, 5.62], [-8.429, -0.006, 5.62], [-7.026, -3.972, 6.854], [-4.217, -3.972, 6.854], [-7.026, -7.945, 6.854], [-1.407, -3.972, 6.854], [-4.217, -7.945, 6.854], [-9.836, -7.945, 6.854], [-7.028, -1.989, 6.802], [-4.218, -1.989, 6.802], [-7.028, -5.962, 6.802], [-1.409, -1.989, 6.802], [-4.218, -5.962, 6.802], [-9.837, -5.962, 6.802], [-8.428, -1.987, 8.314], [-5.619, -1.987, 8.314], [-8.428, -5.96, 8.314], [-2.81, -1.987, 8.314], [-5.619, -5.96, 8.314], [-2.81, -5.96, 8.314], [-8.428, -3.973, 8.314], [-5.619, -3.973, 8.314], [-5.619, 0.0, 8.314], [-2.81, -3.973, 8.314], [-2.81, 0.0, 8.314], [0.0, 0.0, 8.314], [-7.008, -3.967, 9.715], [-4.207, -3.962, 9.72], [-4.218, 0.006, 9.702], [-1.404, -3.973, 9.661], [-1.407, -0.004, 9.691], [-7.03, -0.007, 9.721], [-7.019, -1.983, 9.678], [-4.205, -1.975, 9.665], [-7.016, -5.955, 9.646], [-1.409, -1.988, 9.652], [-4.21, -5.962, 9.661], [-9.84, -5.965, 9.656], [-8.39, -2.017, 11.135], [-5.607, -1.952, 11.183], [-8.433, -5.962, 11.072], [-2.812, -1.964, 11.079], [-5.584, -5.933, 11.103], [-2.845, -5.985, 11.117], [-8.393, -3.984, 11.108], [-5.504, -3.936, 11.194], [-5.661, 0.022, 11.172], [-2.77, -3.968, 11.128], [-2.843, 0.01, 11.136], [-0.079, -0.047, 11.176], [-6.84, -4.033, 12.557], [-4.003, -3.814, 12.59], [-7.084, -7.802, 12.509], [-1.335, -4.033, 12.356], [-4.327, -8.04, 12.472], [-9.976, -7.932, 12.565], [-7.016, -2.023, 12.479], [-4.158, -1.827, 12.42], [-7.027, -5.923, 12.313], [-1.4, -2.097, 12.37], [-4.226, -6.093, 12.401], [-9.847, -5.923, 12.355], [-14.516, -11.448, 14.794], [-13.474, -8.778, 14.962], [-12.644, -6.078, 15.263], [-11.419, -10.472, 15.219], [-10.339, -7.871, 14.814], [-9.456, -5.255, 15.153], [-16.613, -9.714, 15.247], [-15.698, -7.042, 14.965], [-17.703, -12.281, 14.82], [-16.041, -11.863, 17.321], [-15.067, -9.203, 17.378], [-14.194, -6.579, 17.368], [-12.945, -10.984, 17.396], [-11.967, -8.304, 17.34], [-11.021, -5.67, 17.372], [-9.805, -10.097, 17.384], [-8.85, -7.462, 17.336], [-7.901, -4.799, 17.365], [-14.472, -11.418, 19.74], [-13.535, -8.769, 19.74], [-12.599, -6.12, 19.74], [-11.35, -10.535, 19.74], [-10.414, -7.886, 19.74], [-9.477, -5.237, 19.74], [-16.657, -9.652, 19.74], [-15.721, -7.003, 19.74], [-17.594, -12.301, 19.74], [-16.033, -11.86, 22.071], [-15.096, -9.211, 22.071], [-14.16, -6.562, 22.071], [-12.911, -10.977, 22.071], [-11.975, -8.328, 22.071], [-11.038, -5.679, 22.071], [-9.789, -10.094, 22.071], [-8.853, -7.445, 22.071], [-7.916, -4.796, 22.071]]}, "run_times": ["search of a film's placings with PET-MAD (108 atoms): 75 s on 16 vCPUs (AMD EPYC).", "r²SCAN+rVV10 relaxation of a slab, 5 runs (36 to 108 atoms): 30 to 158 s each on 16 vCPUs (AMD EPYC, Intel Xeon).", "r²SCAN+rVV10 levels of a slab (108 atoms): 44 s on 16 vCPUs (AMD EPYC)."]}